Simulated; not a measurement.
{"formula": "KAg2SbS4", "space_group": "I-42m", "property": "the band gap in LAK, TASK, mTASK or HLE17, semilocal stand-ins for a hybrid", "method": {"name": "a meta-GGA made for gaps, starting from the crystal as relaxed in r²SCAN+rVV10", "program": "VASP 6.6.1", "settings": {"functional": "HLE17"}, "run_in": "HLE17", "in_general": "Each meta-GGA is self-consistent on the ground state's structure and magnetic order, without spin–orbit coupling. In our tests against measured gaps, mean errors for s–p semiconductors and wide-gap insulators were: TASK +0.1 and −0.5 eV, mTASK +0.4 and +0.5, LAK −0.2 and −2.4, HLE17 −0.3 and −1.7, and r²SCAN −0.6 and −2.5. All were low for oxides with empty d shells, and TASK averaged −0.7 in oxides and fluorides. VASP gives the levels, and our own scripts find the band edges. Any check in GPAW calls Libxc through a wrapper of our own for LAK and HLE17, and makes some of its PAW files afresh.", "caveats": ["HLE17's authors scaled its exchange and correlation empirically, partly to match semiconductors' measured band gaps, and this crystal may have been among those used."]}, "structure": {"cell": {"a": 6.865, "c": 8.349}, "sites": [["K", "2a", 0, 0, 0], ["Ag", "4d", 0, 0.5, 0.25], ["Sb", "2b", 0, 0, 0.5], ["S", "8i", 0.1996, 0.1996, 0.3409]], "relaxed_in": "r²SCAN+rVV10", "starting_structure": "a measured one from the Crystallography Open Database"}, "values": {"band_gap_in_HLE17_in_eV": 0.86, "excess_of_the_least_direct_gap_over_the_band_gap_in_HLE17_in_eV": 0.51}, "notes_on_the_results": {"notes": ["Band gap in HLE17, by VASP, on the structure that r²SCAN+rVV10 gave: 0.86 eV, indirect, from the zone-boundary point k = (0, 0, 1) to Γ. The least direct gap is 1.37 eV, at the zone-boundary point k = (0, 0, 1). Here k is in the reciprocal axes of the conventional cell.", "Band gap in r²SCAN+rVV10 itself, by our DFT code in the ground state: 0.59 eV, indirect, from the zone-boundary point k = (0, 0, 1) to Γ."]}, "run_times": {"this_calculation": ["VASP, HLE17 ground state and band-edge search (8 atoms, 5×5×5 k-mesh): 1.9 min on 16 vCPUs (AMD EPYC)."]}}